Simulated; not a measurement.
{"subject": "Diffusion of one Ir adatom on 4H-SiC(0001), with one H on each top Si atom", "series": ["Adatoms on 4H-SiC(0001), with one H on each top Si atom, in which the adatom changes"], "substrate": "The cell has C₄₈H₂₄Si₄₈ and one adatom, in 10.65 × 10.65 Å at 120°, and is 26.3 Å high. The slab was cut from the bulk crystal, with 4 bilayers and an H-capped back. The lowest bilayer and its H are held. Its lattice constants are r²SCAN+rVV10's. It ends on a hexagonally stacked bilayer, which is one of this polytype's two sorts of terrace. The clean slab was relaxed in each semilocal method, also from one random shake, which found nothing lower by over 0.02 eV.", "method": {"r²SCAN+rVV10": "Plane-wave PAW in the DFT code, with a cutoff of 570 eV (the middle of a smooth one), 2 × 2 k-points centred on Γ, Gaussian smearing of 0.01 eV extrapolated to zero, and a dipole correction. Spin is collinear, with a free moment. Each site and saddle is converged to 0.03 eV/Å on DFT's own forces, and each saddle's DFT curvature along its path is negative or nearly zero, unless a doubt says otherwise. Forces had an SCF tolerance of 1e-6 eV an atom, which is looser than the default. Each energy had the default, and the program's search for lower electronic states.", "rev-vdW-DF2": "Converged in the same way in the same cell, with a cutoff of 510 eV. Its points began at r²SCAN+rVV10's, and it had no search of its own for other sites or paths.", "PBEsol": "Converged in the same way in the same cell, with a cutoff of 510 eV. Its points began at r²SCAN+rVV10's, and it had no search of its own for other sites or paths.", "HSE06+D3(BJ)": "Single points on r²SCAN+rVV10's structures, at 510 eV, with the search for lower electronic states. D3 has its published weights, under which its coefficients can jump along a path, so the barriers are HSE06's without it. Only each route's highest saddle was repeated.", "search": "The learned potential PET-MAD-S v1.6.0, corrected to this case's 126 r²SCAN+rVV10 points, proposed the structures. From 6 unlike places it found 2 sites and traced 16 paths between sites. Exchange with the surface's atoms isn't covered. Every energy here is DFT's, but which sites a saddle joins, and the stability of each point in other directions, rest on that corrected potential. Two uncorrected potentials also relaxed starts on and between the surface's caps, and gave no new low site. Routes that stop at a minimum beneath the surface weren't sought.", "left_out": "The energies have no zero-point or thermal part, and no spin–orbit coupling. The cell is neutral, and the surface has no defects but those named."}, "known_errors": ["Against 87 measured barriers on flat faces, mostly of metals, r²SCAN+rVV10's median error is 26% (0.08 eV), more often too high than too low, which misses our mark of 20%. Between cases that share an adatom or a substrate and differ by over 0.1 eV, it has the right order in 169 of 186 pairs, with a mean error of 47% of the mean difference. The measurements have errors too, and those of different laboratories sometimes differ severalfold. Only 9 of them aren't on metals (Ge(001), Si(001), TiO2(110), graphene), and there the median error is 31% (0.09 eV), or 26% in PBEsol.", "Against 26 measured adsorption energies of metal atoms, nearly all on metals, r²SCAN+rVV10's median error is 26% (0.53 eV; always guessing the measured median gives 15%), and it binds too strongly in 21. That misses our mark of 10%.", "A harder search from other starts, begun on another potential, was made for 19 random cases of this sort (4 slower ones, on the less symmetric faces above all, had not ended, and may do worse). It changed 1 of 18 barriers by over 0.03 eV (+0.12 eV), and 3 more had a value in only one of the searches. Rearranged structures are only met by chance, and it met one over 0.1 eV below the usual search's lowest in 4 of those cases. In one its lowest site was 0.1 eV (3%) lower.", "Thicker or wider slabs of this sort weren't tried with an adatom."], "meanings": "An adsorption energy is from the clean slab and the free atom, and is negative where the atom binds. A barrier for hopping is the highest saddle on the lowest route that was found from the adatom's lowest site to a copy of it, less that site's energy. A structure counts as rearranged, and not as a site, if an atom of the slab has left its place, or if the adatom lies over 2 Å below where it would touch the slab from above (by covalent radii). Hydrogen isn't counted in that height, and at a site the hydrogens may have turned, and one may have left its atom, by up to 4.2 Å.", "doubts": ["Some of these results are doubtful; see the notes after them."], "energies_eV": {"barrier for hopping, in the easiest direction": {"r²SCAN+rVV10": 0.238, "rev-vdW-DF2": 0.274, "PBEsol": 0.416, "HSE06": 0.205}, "adsorption energy": {"r²SCAN+rVV10": -4.221, "rev-vdW-DF2": -4.365, "PBEsol": -5.223, "HSE06+D3(BJ)": -4.144}, "adsorption energy in the rearranged structure": {"r²SCAN+rVV10": -4.748}}, "agreement_between_methods": ["The barrier for hopping spans 0.211 eV among these 4 methods, or 74% of their mean size.", "The adsorption energy spans 1.079 eV among these 4 methods, or 24% of their mean size.", "They agree on the sign of each energy that more than one of them gives."], "routes_in_r²SCAN+rVV10": {"barrier for hopping, in the easiest direction": "Routes of this height span the whole plane. On the corrected potential one of them has 5 moves, of 0.5, 0.1, 1.4, 1.4 and 0.1 Å, and advances by (-2.7, -1.5) Å. A move of under 0.3 Å is the surface's own rearrangement, such as a dimer's flip."}, "sites_and_saddles_in_r²SCAN+rVV10": {"lowest site": {"nearest_neighbours_A": "1 H at 1.58, 1 H at 1.80, 1 H at 1.84, 1 Si at 2.30, 1 Si at 2.67, 1 Si at 2.71", "height_over_the_clean_slab's_outermost_atom_A": 0.42, "most_displaced_atom_of_the_slab": "H, by 1.48 Å, with its neighbours 1 Ir at 1.58 Å", "adatom's_Bader_charge_e": -0.53, "adatom's_Hirshfeld_moment_muB": 0.73, "cell's_moment_muB": 1.0, "highest_filled_and_lowest_empty_level_at_the_sampled_k_points_from_the_vacuum_eV": {"r²SCAN+rVV10": [-5.53, -3.85], "HSE06+D3(BJ)": [-5.77, -3.37]}, "atoms_around_the_adatom_A": "Ir 0.00 0.00 0.00; H -1.44 0.35 0.56; H -0.69 -1.64 -0.29; H 1.79 -0.31 -0.32; Si -0.70 1.12 -1.88; Si 1.81 -0.30 -1.94; Si -0.74 -1.77 -1.92; C 1.03 1.25 -2.61; C -1.69 -0.32 -2.59; C 1.01 -1.86 -2.57; H 1.87 2.72 -0.44; H -3.44 -0.33 -0.44; H 1.87 -3.35 -0.42; Si 1.90 2.76 -1.93; Si -3.44 -0.31 -1.93; C -1.63 2.72 -2.44"}, "saddle of the hop": {"energy_over_the_lowest_site_eV": 0.238, "nearest_neighbours_A": "1 H at 1.59, 1 H at 1.85, 1 Si at 2.26", "height_over_the_clean_slab's_outermost_atom_A": 0.52, "most_displaced_atom_of_the_slab": "H, by 1.22 Å, with its neighbours 1 Ir at 1.59 Å", "adatom's_Bader_charge_e": -0.49, "adatom's_Hirshfeld_moment_muB": 0.88, "cell's_moment_muB": 1.0, "highest_filled_and_lowest_empty_level_at_the_sampled_k_points_from_the_vacuum_eV": {"r²SCAN+rVV10": [-5.8, -4.19], "HSE06+D3(BJ)": [-6.35, -3.53]}, "adatom's_rough_share_of_the_motion_along_the_path": 0.42, "atoms_around_the_adatom_A": "Ir 0.00 0.00 0.00; H -1.28 0.65 0.67; H 1.58 -0.85 -0.44; Si -0.94 0.54 -1.99; H 1.53 1.99 -0.54; H -1.03 -2.44 -0.50; Si 1.57 -0.90 -2.04; C 0.78 0.62 -2.76; Si -1.03 -2.46 -2.00; Si 1.62 2.12 -2.05; C -1.92 -0.94 -2.64; C 0.74 -2.47 -2.62; C -1.89 2.10 -2.57; H -3.68 -0.94 -0.51; H -1.01 3.70 -0.50"}, "other site 1": {"energy_over_the_lowest_site_eV": 0.085, "nearest_neighbours_A": "1 H at 1.58, 1 H at 1.81, 1 H at 1.86, 1 Si at 2.28", "height_over_the_clean_slab's_outermost_atom_A": 0.45, "most_displaced_atom_of_the_slab": "H, by 1.51 Å, with its neighbours 1 Ir at 1.58 Å", "adatom's_Bader_charge_e": -0.51, "adatom's_Hirshfeld_moment_muB": 0.76, "cell's_moment_muB": 1.0, "highest_filled_and_lowest_empty_level_at_the_sampled_k_points_from_the_vacuum_eV": {"r²SCAN+rVV10": [-5.57, -3.79]}, "atoms_around_the_adatom_A": "Ir 0.00 0.00 0.00; H 1.36 -0.41 0.68; H 0.61 1.66 -0.37; H -1.78 0.38 -0.40; Si 0.64 -1.07 -1.91; Si -1.89 0.37 -2.00; C -0.20 0.40 -2.75; Si 0.67 1.85 -1.98; H -1.99 -2.71 -0.43; H 3.43 0.40 -0.43; C -0.18 -2.67 -2.52; C 2.45 -1.15 -2.52; Si -1.96 -2.69 -1.92; Si 3.37 0.38 -1.91; C -2.84 -1.15 -2.54; H -1.97 3.46 -0.43; C 2.47 1.91 -2.53"}, "rearranged structure": {"energy_over_the_lowest_site_eV": -0.527, "nearest_neighbours_A": "2 H at 1.58, 1 H at 1.81, 1 C at 2.29, 2 Si at 2.32, 1 Si at 2.52", "height_over_the_clean_slab's_outermost_atom_A": 0.08, "most_displaced_atom_of_the_slab": "H, by 2.37 Å, with its neighbours 1 Ir at 1.58 Å", "adatom's_Bader_charge_e": -0.72, "adatom's_Hirshfeld_moment_muB": 0.39, "cell's_moment_muB": 1.0, "highest_filled_and_lowest_empty_level_at_the_sampled_k_points_from_the_vacuum_eV": {"r²SCAN+rVV10": [-4.83, -4.0]}, "atoms_around_the_adatom_A": "Ir 0.00 0.00 0.00; H 1.52 0.00 0.43; H 0.05 0.00 1.58; H -1.81 0.00 -0.01; C -0.15 0.00 -2.28; Si 0.74 1.55 -1.56; Si 0.74 -1.55 -1.56; Si -1.90 0.00 -1.65; H 3.53 0.00 -0.07; H -1.92 3.09 -0.07; H -1.92 -3.09 -0.07; C 2.52 1.54 -2.16; C 2.52 -1.54 -2.16; Si 3.42 0.00 -1.56; C -0.13 3.09 -2.18; C -0.13 -3.09 -2.18; C -2.80 1.54 -2.18; C -2.80 -1.54 -2.18; Si -1.91 3.08 -1.55; Si -1.91 -3.08 -1.55; Si -0.12 0.00 -4.12"}}, "clean_surface": {"band_edges_on_a_Γ_centred_3x3_mesh_from_the_vacuum_eV": {"r²SCAN+rVV10": [-6.13, -3.29], "HSE06+D3(BJ)": [-6.49, -3.07]}, "the_same_at_the_k_points_of_the_adatom's_runs,_which_can_miss_the_edges": {"r²SCAN+rVV10": [-6.13, -3.29], "HSE06+D3(BJ)": [-6.49, -3.07]}}, "free_atom": {"moment_muB": {"r²SCAN+rVV10": 3.0, "rev-vdW-DF2": 3.0, "PBEsol": 3.0, "HSE06+D3(BJ)": 3.0}}, "notes_on_the_results": {"doubts": ["In rev-vdW-DF2 another search's lowest site relaxed into a rearranged structure, 0.51 eV under its own. So its barriers are those of a metastable adatom.", "In PBEsol another search's lowest site relaxed into a rearranged structure, 0.70 eV under its own. So its barriers are those of a metastable adatom.", "The search met a structure in which the atom has gone beneath the surface, or displaced or reacted with its atoms, and which is 0.53 eV lower in r²SCAN+rVV10. So any barriers are those of a metastable adatom, and the barrier to that structure, which wasn't calculated, may be lower.", "In r²SCAN+rVV10 a path between sites that is lower than the hop leads down into a rearranged structure, on the corrected potential. It wasn't counted as a hop, so the atom may well sink or react before it hops, and no rates are given.", "At the lowest site one Si–H bond has gone from 1.49 to 2.67 Å, with that H 1.58 Å from the adatom. So the adsorption energy includes a partial or whole reaction with the surface, and a hop may break and remake such bonds. Routes on which the atom carries that H away weren't counted, and may be far easier."]}, "run_times": ["r²SCAN+rVV10 relaxation of a clean slab (120 atoms): 69 s on 16 vCPUs (AMD EPYC).", "search for sites and paths on the learned potential PET-MAD-S v1.6.0 (121 atoms): 1,709 s on 16 vCPUs (AMD EPYC).", "r²SCAN+rVV10 single points that steer the search in the DFT code, 22 runs (121 atoms): 69 to 675 s each on 16 vCPUs (AMD EPYC, AMD EPYC 9755, AMD EPYC 9R45, Intel Xeon, Intel Xeon 6975P-C).", "search for sites and paths on the learned potential PET-MAD-S v1.6.0, corrected to the DFT points so far, 5 runs (121 atoms): 571 to 3,139 s each on 16 vCPUs (AMD EPYC, Intel Xeon).", "r²SCAN+rVV10 points that settle a minimum, and its search for lower states, in the DFT code, 3 runs (121 atoms): 309 to 665 s each on 16 vCPUs (AMD EPYC, AMD EPYC 9755, Intel Xeon 6975P-C).", "r²SCAN+rVV10 points that settle a saddle, and its search for lower states, in the DFT code, 8 runs (121 atoms): 331 to 2,089 s each on 16 vCPUs (AMD EPYC, AMD EPYC 9755, Intel Xeon).", "search for sites between the caps, on the learned potential PET-MAD-S v1.6.0 (121 atoms): 136 s on 16 vCPUs (AMD EPYC).", "search for sites between the caps, on the learned potential PET-OMat-S v1.0.0 (121 atoms): 131 s on 16 vCPUs (AMD EPYC).", "r²SCAN+rVV10 single point of a clean slab, with the search for lower states, in the DFT code (120 atoms): 108 s on 16 vCPUs (Intel Xeon).", "r²SCAN+rVV10 states of a free atom in the DFT code (1 atoms): 242 s on 8 vCPUs (AMD EPYC).", "r²SCAN+rVV10 single point of a clean slab, for its band edges, in the DFT code (120 atoms): 12 s on one H200.", "rev-vdW-DF2 relaxation of a clean slab, 2 runs (120 atoms): 32 to 186 s each on 16 vCPUs (Intel Xeon, Intel Xeon 6975P-C).", "rev-vdW-DF2 single point of a clean slab, with the search for lower states, in the DFT code (120 atoms): 129 s on 16 vCPUs (Intel Xeon).", "rev-vdW-DF2 states of a free atom in the DFT code (1 atoms): 81 s on 8 vCPUs (AMD EPYC).", "rev-vdW-DF2 points that settle a minimum, and its search for lower states, in the DFT code, 2 runs (121 atoms): 251 to 329 s each on 16 vCPUs (AMD EPYC).", "rev-vdW-DF2 points that settle a saddle, and its search for lower states, in the DFT code, 3 runs (121 atoms): 184 to 376 s each on 16 vCPUs (AMD EPYC, Intel Xeon).", "PBEsol relaxation of a clean slab, 2 runs (120 atoms): 14 to 62 s each on 16 vCPUs (AMD EPYC, Intel Xeon 6975P-C).", "PBEsol single point of a clean slab, with the search for lower states, in the DFT code (120 atoms): 102 s on 16 vCPUs (Intel Xeon).", "PBEsol states of a free atom in the DFT code (1 atoms): 33 s on 8 vCPUs (AMD EPYC).", "PBEsol points that settle a minimum, and its search for lower states, in the DFT code, 2 runs (121 atoms): 312 to 653 s each on 16 vCPUs (Intel Xeon, Intel Xeon 6975P-C).", "PBEsol points that settle a saddle, and its search for lower states, in the DFT code, 3 runs (121 atoms): 217 to 342 s each on 16 vCPUs (AMD EPYC 9755, Intel Xeon, Intel Xeon 6975P-C).", "HSE06+D3(BJ) single point of a clean slab, with the search for lower states, in the DFT code (120 atoms): 382 s on 32 vCPUs (AMD EPYC).", "HSE06+D3(BJ) states of a free atom in the DFT code (1 atoms): 86 s on 8 vCPUs (AMD EPYC).", "HSE06+D3(BJ) single point of a clean slab, for its band edges, in the DFT code (120 atoms): 96 s on 32 vCPUs (AMD EPYC 9755).", "HSE06+D3(BJ) single points, with the search for lower states, in the DFT code (121 atoms): 1,554 s on 32 vCPUs (AMD EPYC 9755).", "rev-vdW-DF2 points that settle a minimum, and its search for lower states, in the DFT code (121 atoms): 26 s on one H100.", "PBEsol points that settle a minimum, and its search for lower states, in the DFT code (121 atoms): 41 s on one H100."]}